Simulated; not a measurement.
{"formula": "Mn5Fe", "space_group": "C2/m", "property": "orbital make-up of the electronic states", "method": {"name": "r²SCAN, with Löwdin's projections of the states", "program": "our DFT code", "known_error": "In our tests on 61 crystals, our DFT code and VASP agreed within 0.05 eV on a centre and 1 point on a share nine times in ten, but another choice of orbitals often changes a share by 10 to 60% of itself, and typically moves a centre by 0.1 eV, or by 0.3 for an early metal's d and 0.7 for a metal's p."}, "notes": ["Our DFT code projects the states on free atoms' orbitals, made orthogonal by Löwdin's method, and our own script averages over energy, so counts and shares are approximate.", "A shell's centre is the mean energy of the middle 80% of its filled states, over all its element's atoms, and its marks are the means around their 10% and 90% points. Its count includes its share of the bonds, so a formally empty shell has one too.", "Energies are from the Fermi level, and states are counted down to −12 eV. A shell may have gaps between its marks, so its centre is a mean and needn't be a level. Weight in a distant band can pull a mark far out, and the centre too.", "Densities of states are of both spins, and are converged to about 5%, except beside narrow peaks and in dips. Those at the Fermi level are averaged over about 0.1 eV, so beside a steep edge they take in its tail.", "The rest of the states lies in shells that aren't named, such as most elements' outer s, or in no orbital, as between the atoms. Most metals' empty p shells aren't projected on, so their neighbours' counts and shares take in part of that weight.", "The remaining notes are on the crystal's structure and ground state.", "r²SCAN puts the magnetic metals Cr, Fe and Co too low in energy beside many of their compounds, so one that has been made can seem unstable, most of all where that element is among its competing phases.", "r²SCAN can give a metal moments that are too large, or that the real one lacks, and can choose the wrong order.", "r²SCAN's large moments on Mn made several metals' volumes over 5% too large in our tests."], "caution": "The crystal's structure or ground state is in some doubt; see the notes after the results.", "values": {"filled_shells": {"Mn 3d": {"electrons_per_atom": 5.6, "centre_eV": -3.15, "lower_mark_eV": -4.5, "upper_mark_eV": -1.0}, "Fe 3d": {"electrons_per_atom": 7.0, "centre_eV": -1.53, "lower_mark_eV": -3.8, "upper_mark_eV": -0.5}}, "states_at_the_fermi_level_per_eV_per_atom": 0.65, "mean_states_per_eV_per_atom_in_ranges_from_the_fermi_level": {"−1.5 to 0 eV": 1.06, "−0.3 to 0 eV": 0.73, "0 to 0.3 eV": 0.54, "0 to 1.5 eV": 1.03}, "shares_at_the_fermi_level_percent": {"Mn 3d": 60, "Fe 3d": 11, "the rest": 29}, "states_at_the_fermi_level_per_eV_per_atom_of_its_element": {"Mn 3d": 0.47, "Fe 3d": 0.41}}, "structure": {"cell": {"a": 9.152, "b": 3.191, "c": 5.805, "beta": 108.25}, "sites": [["Mn", "2a", 0, 0, 0], ["Mn", "4i", 0.3353, 0, 0.659], ["Mn", "4i", 0.338, 0, 0.178], ["Fe", "2c", 0, 0, 0.5]], "relaxed_in": "r²SCAN", "starting_structure": "a calculated one from the Alexandria database"}, "ground_state": {"method": "r²SCAN", "program": "our DFT code", "energy_above_hull_meV_per_atom": 24, "magnetic_order": "antiferromagnetic"}, "notes_on_the_results": {"notes": ["Within 1.5 eV of the Fermi level the density of states, per eV and atom and averaged over about 0.1 eV, is highest (1.66) at +1.00 eV. Within 1.5 eV of the Fermi level it is lowest (0.52) at +0.15 eV.", "The remaining notes are on the crystal's structure and ground state.", "The crystal's relaxation moved far from the starting structure.", "The crystal's relaxation began in space group Cm with 6 atoms in the primitive cell, and ended within 0.03 Å of the higher symmetry of space group C2/m."]}, "run_times": {"this_property": ["Our DFT code, r²SCAN single point with density of states (12 atoms, 308 k-points, 2,016-point k-mesh for the density of states, spin-polarised): 70 s on 16 vCPUs (AMD EPYC)."]}}